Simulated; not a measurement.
{"step": "SiHCl* → SiCl* + H*", "face": "tetragonal MoSi₂(112)", "about": "Part of a network of reactions for the thermal atomic layer deposition of MoSi2 on itself. The slab was cut from the crystal at rev-vdW-DF2's lattice (a = 3.215, c = 7.867 Å), and is 8.3 Å thick, with its lowest 57% of atoms held and Si outermost. In rev-vdW-DF2 it had the lowest surface energy of 19 endings of 9 low-index faces that aren't polar, each in its smallest cell, at chemical potentials midway between those of the film's equilibria with its two neighbouring solids. In rev-vdW-DF2's tests of this slab with Cl, CO and an adatom, a finer k-mesh than the energies' moved an energy of adsorption by up to 0.02 eV (1.8%), a wider cell (where the site was the same) by 0.03 eV (2.3%), and more held layers by 0.09 eV (7.4%), where the percentages are of those energies' mean size. Its outer atoms shift off their symmetric places, in patterns that lie within 0.02 eV a cell of one another. The film is taken to be this form of the crystal, though it may grow in another, or be amorphous.", "method": "Plane-wave PAW DFT in our DFT code. rev-vdW-DF2 made the structures and vibrations, from starts that learned potentials proposed, and r²SCAN+rVV10, optB88-vdW and RPBE are single points on those structures. optB88-vdW is close kin to rev-vdW-DF2, so their agreement shows little, and RPBE has no dispersion, so it binds large fragments too weakly. A star marks what is adsorbed. Each fragment is alone in its cell on a clean face, where a film that grows is crowded and rough. Energies are electronic, with no zero-point energy unless they say so. The slab is Mo24Si60, with its lowest 48 atoms held, in a cell of 1.24 nm² by 25 Å, with a dipole correction. Its k-mesh is 2×2 shifted for structures and 3×3 for energies, which are extrapolated from a Gaussian smearing of 0.2 eV. Each energy had a search for lower electronic states. rev-vdW-DF2's also tested for a magnet, and the other methods have spin only where it found one. Wavenumbers are with the slab held still, so by the reduced mass the stretch of a bond to one of its atoms is too low, by up to about half where that atom is much the lighter. Reactants and products are each at their lowest found, and apart, from runs that aren't among those timed here. Atoms count as bonded within 1.22 times the sum of their covalent radii plus 0.1 Å, and hollows of different stacking aren't told apart.", "search": "The learned potential PET-MAD began 18 scans and 40 guesses with the bonds half made, and refined the lowest, which it also tried at 24 other places. Another learned potential climbed from 32 copies of the lowest tops. DFT tried 4 of the lowest paths, and a lower one may exist. Moves between sites and conformers are taken to be faster than the step. One calculator jumped between all these structures, which is the likely cause of any warning on its trajectory's energy.", "known_errors": ["Against 15 barriers of small molecules on Ru, Rh, Ir and NiAl, derived from measurements (three are those of functionals that match molecular beams, one of them RPBE), the mean absolute error was 0.41 eV (46% of the mean size) in rev-vdW-DF2, 0.50 (55%) in r²SCAN+rVV10, 0.35 (39%) in optB88-vdW and 0.16 (18%) in RPBE. On average rev-vdW-DF2 put the 7 from the gas 0.56 eV (77%) too low, the 5 splittings on the surface 0.29 eV (31%) too low and the 3 recombinations 0.28 eV (22%) too high. In rev-vdW-DF2, 29 differences between them of over 0.2 eV (0.87 on average) were 58% off, and 86% had the right sign. So rev-vdW-DF2 missed our pass mark (0.2 eV and 25%, with differences under 50% off and 85% right in sign). RPBE met it. Trends between faces are barely tested. No measured case had a halogen, a precursor or a large ligand, or was on Mo or a silicide.", "A random 162 steps were searched again on PET-MAD alone, about three times as hard and from another seed. In rev-vdW-DF2 its top was over 0.1 eV lower (about 14% of a typical barrier) in 24, and that much higher in 11. Only 10 of the lower ones were converged saddles that lead to the products, and those were at most 0.5 eV lower.", "As a test of the program alone, VASP made r²SCAN+rVV10 single points on the same structures for 1099 steps of smaller fragments without spin. Its barriers differed from our DFT code's by a mean 0.004 eV (0.6% of their mean size), and by at most 0.03."], "outcome": "The top is a saddle that was converged on DFT's forces, with a negative curvature along its mode. DFT relaxations from its two sides gave the structures before and after it. Those could stop at 0.05 eV/Å, so either may be a shelf and no true minimum.", "top_above_the_reactants_eV": {"rev-vdW-DF2": 0.6, "r²SCAN+rVV10": 0.69, "optB88-vdW": 0.65, "RPBE": 0.63, "range": "0.09 eV, 14% of their mean size (0.09 eV without RPBE)"}, "reaction_energy_eV": {"rev-vdW-DF2": -0.14, "r²SCAN+rVV10": -0.18, "optB88-vdW": -0.06, "RPBE": -0.19, "range": "0.13 eV, 91% of their mean size (0.12 eV without RPBE)", "signs": "agree"}, "rates": {"about": "By transition-state theory, at kT/h over the highest in free energy of the top and the two sides, with no tunnelling, diffusion or count of equivalent paths. Where two fragments meet, a constant is per site, and is to be multiplied by both coverages. The adsorbate's atoms vibrate harmonically on a rigid slab, with imaginary modes and those under 50 cm⁻¹ raised to that, which understates the entropy of what is loosely bound.", "°C": [200, 300, 400], "forward": {"rev-vdW-DF2_zero_point_change_to_the_top_eV": -0.06, "rev-vdW-DF2_prefactor_over_the_top_at_300_°C_per_s": "4.7e+12", "log10_rate_constant_per_s": {"rev-vdW-DF2": [6.9, 7.9, 8.7], "r²SCAN+rVV10": [5.9, 7.2, 8.0], "optB88-vdW": [6.3, 7.5, 8.3], "RPBE": [6.5, 7.6, 8.4], "range": [1.0, 0.7, 0.7], "range_without_RPBE": [1.0, 0.7, 0.7]}}, "backward": {"rev-vdW-DF2_zero_point_change_to_the_top_eV": -0.04, "rev-vdW-DF2_prefactor_over_the_top_at_300_°C_per_s": "5.2e+12", "log10_rate_constant_per_s": {"rev-vdW-DF2": [5.2, 6.5, 7.5], "r²SCAN+rVV10": [3.9, 5.5, 6.6], "optB88-vdW": [5.6, 6.8, 7.7], "RPBE": [4.4, 5.9, 6.9], "range": [1.7, 1.3, 1.1], "range_without_RPBE": [1.7, 1.3, 1.1]}}}, "in_rev-vdW-DF2": {"apart": {"SiHCl*": "Si to 1 Mo and 1 Si", "H*": "H to 1 Si", "SiCl*": "Si to 1 Mo and 4 Si"}, "along_the_path": {"before": {"eV_against_the_top_on_the_structures_mesh": -0.05, "parting_Si1–H2_Å": 1.7, "bonded": "Si to 1 Mo and 2 Si; H to 1 Mo"}, "top": {"eV_against_the_top_on_the_structures_mesh": 0.0, "parting_Si1–H2_Å": 1.98, "bonded": "Si to 1 Mo and 2 Si; H to 1 Mo"}, "after": {"eV_against_the_top_on_the_structures_mesh": -0.11, "parting_Si1–H2_Å": 2.58, "bonded": "Si to 1 Mo and 2 Si; H to 1 Mo and 1 Si"}}, "at_the_top": {"bonds_to_the_slab_Å": {"Si1–Si(s)": [2.27, 2.29], "Si1–Mo(s)": [2.54], "H2–Mo(s)": [1.78]}, "own_bonds_Å": {"Si1–Cl3": 2.07}, "bader_charge_e": -0.33, "bader_charges_e": {"Si1": 0.7, "H2": -0.3, "Cl3": -0.73}, "work_function_eV": {"clean": 4.58, "with_it": 4.67}, "d_band_centre_of_the_bonded_atoms_when_clean_eV": -0.28, "largest_move_of_a_slab_atom_Å": 0.57, "wavenumbers_cm-1": "425i 64 67 200 224 355 551 619 1621", "structure_Å": "Si1 0.00 0.00 1.08; H2 0.31 -1.89 0.56; Cl3 -0.87 -0.39 2.92; Mo(s) -0.15 -1.34 -1.07; Si(s) -1.14 1.27 -0.42; Si(s) 2.13 0.17 0.26"}}, "doubts": ["Some of these results are doubtful; see the notes after them."], "notes_on_the_results": {"doubts": ["SiCl* moves distant atoms of the slab by up to 0.44 Å, so its energy may include a change of the face itself."]}, "run_times": ["a search for a fragment's poses with the learned potential PET-MAD (87 atoms): 292 s on 16 vCPUs (AMD EPYC).", "a search for a step's saddles with the learned potential PET-MAD (87 atoms): 903 s on 16 vCPUs (AMD EPYC).", "rev-vdW-DF2 search for a saddle and its ends in our DFT code, with the learned potential PET-MAD choosing the steps, 2 runs (87 atoms): 288 to 636 s each on 16 vCPUs (AMD EPYC).", "rev-vdW-DF2 relaxation of a slab in our DFT code (84 atoms): 23 s on 16 vCPUs (AMD EPYC).", "rev-vdW-DF2 single point on a slab in our DFT code, with a search for lower electronic states, 3 runs (84 to 87 atoms): 16 to 338 s each on 16 vCPUs (AMD EPYC).", "r²SCAN+rVV10 single point on a slab in our DFT code, with a search for lower electronic states, 2 runs (84 to 87 atoms): 92 to 126 s each on 16 vCPUs (AMD EPYC).", "optB88-vdW single point on a slab in our DFT code, with a search for lower electronic states, 2 runs (84 to 87 atoms): 29 to 52 s each on 16 vCPUs (AMD EPYC).", "RPBE single point on a slab in our DFT code, with a search for lower electronic states, 2 runs (84 to 87 atoms): 38 to 41 s each on 16 vCPUs (AMD EPYC).", "searches for saddles and their ends with a learned potential, and not DFT (87 atoms): 19 s on one shared H100.", "rev-vdW-DF2 force constants of an adsorbate by finite differences in our DFT code (87 atoms): 303 s on 16 vCPUs (AMD EPYC)."]}